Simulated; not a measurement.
{"formula": "C6H6MnN4S2", "space_group": "P2_1/c", "property": "relaxed structure and formation energy", "method": {"name": "r²SCAN+rVV10", "program": "dft", "known_error": "On molecular and organic crystals with hydrogen in our tests, none with a Hubbard U, it put 14 formation energies 0.1 eV per atom below their measured enthalpies, and made volumes 5% too small, on average. Its competing phases and elements may have used any of our builds. Put on one zero, their energies agreed within 0.13 meV per atom in nine of ten, but about one magnetic run in fifty ended in another state."}, "notes": ["The hull is built from a list of measured and predicted phases of these elements, in the same method. Most of those were relaxed by a learned potential and then loosely by DFT, which in a few left the potential's cell as it was.", "In our tests the cohesive energies of 22 transition metals missed by 0.4 eV per atom on average, and a compound carries its elements' errors in proportion.", "The formation energy leaves out zero-point energy, which matters with so much hydrogen.", "An organic compound can lie far above the hull and still keep, since its bonds change only over high barriers.", "The groups are judged by their atoms' distances, and leave out bonds to metals.", "A label such as C1 counts that element's sites, in the structure's order.", "Our list of phases has no other structure of this formula, so none was compared.", "Without a U, the gap in r²SCAN+rVV10 of a compound with moments on an open d shell can be several times too narrow.", "r²SCAN+rVV10 can choose the wrong magnetic order, or give one to a crystal that really has none."], "values": {"formation_energy_eV_per_atom": -0.052, "energy_above_hull_meV_per_atom": 245, "cohesive_energy_eV_per_atom": 4.74, "band_gap_eV": 2.9, "gap_is_direct": false, "least_direct_gap_eV": 2.93, "density_g_per_cm3": 1.7, "volume_Å3_per_atom": 13.04, "magnetic_order": "antiferromagnetic", "kind_of_order_is_decided_in_this_method": true, "net_moment_μB_per_formula_unit": 0.0, "covalent_groups_of_non_metals_per_formula_unit": {"CNS": 2, "C2H3N": 2}, "dimensions_of_bonding": 2, "is_polar": false, "nearest_neighbours_Å": {"C–H": 1.09, "C–N": 1.15, "C–S": 1.6, "Mn–N": 2.09}, "neighbours": {"Mn": "5 N at 2.09 to 2.24 Å and 1 S at 2.70 Å [MnN₅S octahedron, angles 83 to 95°]", "C1 and C4": "1 N at 1.17 to 1.19 Å and 1 S at 1.60 to 1.63 Å (N–C–S 177 to 179°)", "C2 and C5": "1 N at 1.15 Å and 1 C at 1.44 Å (N–C–C 178 to 179°)", "C3 and C6": "3 H at 1.09 Å and 1 C at 1.44 Å", "N1, N2 and N4": "1 C at 1.15 to 1.17 Å and 1 Mn at 2.09 to 2.21 Å (C–N–Mn 155 to 174°)", "N3": "1 C at 1.19 Å and 2 Mn at 2.17 and 2.24 Å", "H1, H2, H3, H4, H5 and H6": "1 C at 1.09 Å", "S1": "1 C at 1.63 Å and 1 Mn at 2.70 Å (C–S–Mn 97°)", "S2": "1 C at 1.60 Å"}, "shortest_distances_of_other_pairs_Å": {"Mn–Mn": 3.3}, "lowest_mixture_of_other_formulas": [{"formula": "C3H6N6", "space_group": "P2_1/c", "share_of_atoms": 0.439, "formation_energy_eV_per_atom": -0.23}, {"formula": "C", "share_of_atoms": 0.228}, {"formula": "(NH4)2S", "space_group": "Fm-3m", "share_of_atoms": 0.193, "formation_energy_eV_per_atom": -0.377, "structure_is_from": "OQMD"}, {"formula": "MnS2", "space_group": "P-3m1", "share_of_atoms": 0.105, "formation_energy_eV_per_atom": -0.8, "structure_is_by_analogy": true}, {"formula": "MnS", "space_group": "F-43m", "share_of_atoms": 0.035, "formation_energy_eV_per_atom": -1.103, "structure_is_from": "the Materials Project"}], "energy_above_that_mixture_meV_per_atom": 245}, "measured": ["Measured at 113 K: a = 9.089 Å, b = 9.048 Å, c = 13.939 Å and β = 114.05° (Shurdha et al., Inorganic Chemistry, 2013; COD 4336058). The relaxed volume is 5.3% smaller. In the measured cell, the relaxed fractional coordinates put every atom but H within 0.10 Å of its measured place, and every H within 0.25 Å. A measured place of H is often rough, above all where it was found with X-rays, which hardly see H and put it too near the atom that it is bonded to.", "Measured: volume 13.77 Å³/atom (113 K, diffraction)."], "structure": {"cell": {"a": 8.885, "b": 8.873, "c": 13.722, "beta": 113.6}, "sites": [["Mn", "4e", 0.0146, 0.0496, 0.3884], ["C", "4e", 0.1383, 0.7203, 0.3463], ["C", "4e", 0.1416, 0.6068, 0.609], ["C", "4e", 0.2069, 0.0424, 0.1117], ["C", "4e", 0.3069, 0.0928, 0.6041], ["C", "4e", 0.3512, 0.2952, 0.8887], ["C", "4e", 0.4828, 0.7461, 0.5849], ["N", "4e", 0.0908, 0.727, 0.6056], ["N", "4e", 0.1072, 0.6577, 0.8657], ["N", "4e", 0.167, 0.0543, 0.5638], ["N", "4e", 0.2168, 0.1678, 0.3652], ["H", "4e", 0.1311, 0.1248, 0.1304], ["H", "4e", 0.2082, 0.0693, 0.0343], ["H", "4e", 0.332, 0.0472, 0.1727], ["H", "4e", 0.3968, 0.6694, 0.0358], ["H", "4e", 0.4615, 0.6405, 0.5403], ["H", "4e", 0.4649, 0.729, 0.6584], ["S", "4e", 0.1795, 0.5498, 0.3211], ["S", "4e", 0.4944, 0.1465, 0.6519]], "relaxed_in": "r²SCAN+rVV10", "before_relaxation": {"source": "a measured one from the Crystallography Open Database", "space_group": "P2_1/c", "cell": {"a": 9.089, "b": 9.048, "c": 13.939, "beta": 114.05}, "sites": [["Mn", "4e", 0.0115, 0.0506, 0.3851], ["C", "4e", 0.134, 0.7228, 0.3455], ["C", "4e", 0.1411, 0.6101, 0.6094], ["C", "4e", 0.2083, 0.0373, 0.1133], ["C", "4e", 0.3017, 0.0909, 0.6038], ["C", "4e", 0.3456, 0.2935, 0.8899], ["C", "4e", 0.4913, 0.7399, 0.5846], ["N", "4e", 0.0892, 0.7262, 0.6053], ["N", "4e", 0.1034, 0.6601, 0.865], ["N", "4e", 0.1672, 0.0522, 0.5646], ["N", "4e", 0.2181, 0.1647, 0.3688], ["H", "4e", 0.1379, 0.1106, 0.125], ["H", "4e", 0.2163, 0.0582, 0.0466], ["H", "4e", 0.3157, 0.0421, 0.1709], ["H", "4e", 0.4134, 0.6835, 0.0461], ["H", "4e", 0.4719, 0.651, 0.541], ["H", "4e", 0.4792, 0.716, 0.6496], ["S", "4e", 0.176, 0.553, 0.3206], ["S", "4e", 0.4866, 0.1472, 0.6531]]}}, "notes_on_the_results": {"notes": ["DFT reaches this structure both by itself and after a learned potential has taken the relaxation's first steps. No distortion of lower symmetry was looked for, except any that an order of spins or orbitals brings, so the crystal may be unstable against one.", "Its volume ends 5% smaller than in the measured structure from which it began. The calculation leaves out thermal and zero-point expansion.", "Through its 5 N and 1 S, Mn shares an edge with 1 Mn. That count leaves out C.", "The strongest bonds, judged by their lengths, form layers, and the shortest contact between those is N–H at 2.70 Å. Between atoms other than H it is C–C at 3.41 Å.", "The formation energy is relative to antiferromagnetic δ-Mn (lower in r²SCAN+rVV10 than its usual form), graphite, N₂ molecules, H₂ molecules and orthorhombic S₈.", "The MnS in the mixture lies 13 meV per atom below its usual form, which is in space group Fm-3m (COD 9008675).", "The relaxed crystal is itself among the listed phases, and the Materials Project or the COD lists a sample in its space group.", "The band gap is indirect, from the zone-boundary point k = (0.5, 0, 0) to the zone-boundary point k = (0.5, 0.5, 0). The least direct gap lies at the zone-boundary point k = (0.5, 0, 0). Here k is in the reciprocal axes of the conventional cell."]}, "run_times": {"relaxation_and_ground_state": ["The learned potential PET-OMat, first guess at the structure, which DFT may not use (76 atoms): 66 s on 4 vCPUs (AMD EPYC).", "r²SCAN+rVV10 single point, 17 runs (spin-polarised): from 13 s (76 atoms, 12 k-points, light settings) to 34 s (152 atoms, 6 k-points, light settings) on 16 vCPUs (AMD EPYC), summing to 6.4 min.", "r²SCAN+rVV10 relaxation, 7 runs (76 atoms, spin-polarised): from 20 s (12 k-points, 2 steps) to 81 s (12 k-points, 13 steps) on 16 vCPUs (AMD EPYC), summing to 6.2 min.", "r²SCAN+rVV10 single point with band energies, 3 runs (76 atoms, 48 k-points, spin-polarised): from 71 s (bands at 15 k-points) to 2.2 min (bands at 50 k-points) on 16 vCPUs (AMD EPYC), summing to 5.5 min.", "Together these used 4.9 vCPU-hours."]}}